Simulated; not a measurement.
{"material": "amorphous SiO₂/largely crystalline HfO₂ with an oxide layer of 75% Ba and 25% Ti", "family": "dipole layers between amorphous silica and largely crystalline hafnia", "design": {"dopant": "Ba", "codopant": "Ti", "share": 25}, "added_cations_1e14_per_cm2": {"Ba": 5.44, "Ti": 1.81}, "method": "Learned potentials made this structure. NEP89 quenched the two films, and PET-MAD relaxed them, and then, with every mass set to 25 u, melted the middle of the stack at 5000 K, held it at 3200 K for 4.5 ps, cooled it to 1400 K in 9 ps and then to 100 K, and relaxed it. r²SCAN at 500 eV (PAW, Γ point, dipole correction) then relaxed it for up to 12 steps, towards 0.12 eV/Å. Atoms tagged 0 stayed where the potentials put them, and those tagged 2 moved as one body. The undoped stacks' and crystalline oxides' values were calculated beforehand in the DFT code, with the same PAW files. A threshold shift is the vacuum step of a blank, which is the same stack with a layer of HfO₂, less this stack's.", "check_against_measurements": "This method missed its check: for six elements, differences between mean shifts were 0.32 V off, where 0.25 was allowed and predicting no change gives 0.44. That supports a large change's direction, and not its size. The other quantities are unchecked. No measured shift was compared for Ba. Measured with Ti alone, in other stacks: about +0.25 V for 1 nm of its oxide (Maeng et al., Applied Physics Letters 96, 082905, 2010).", "limits": "There is no silicon channel, gate metal or fixed charge, and the layer was put at the interface by hand. The potentials have no explicit long-range electrostatics. PET-MAD's energies favour large dipoles more than r²SCAN's do, so it probably exaggerates differences between layers. The slab's free faces can set its gap. The melt's height is fixed by an assumed volume for each oxide, which the added thickness mostly repeats.", "note": "This is one small glass. Its step scatters from glass to glass by 0.6 to 1.2 V, depending on the layer, so only the mean of many is a prediction. A state's shares are as the DFT code divides it among the atoms, and another division would give other shares.", "zero_of_the_shifts": "The blank only adds HfO₂ to HfO₂, which should shift nothing, yet its vacuum step lies 0.26 ± 0.05 V from that of the stack with no layer, for an unknown cause. So the zero of these shifts is unsure by about that much, and those from the blank were mostly more negative than the measured ones.", "threshold_shift_of_all_cells_V": {"mean": -1.033, "standard_error": 0.081, "cells": 127, "mean_from_the_stack_with_no_layer": -0.768}, "r2SCAN": {"vacuum_step_hafnia_less_silica_eV": -0.084, "slab_gap_eV": 2.441, "highest_filled_state_shares": {"O": 0.94, "Si": 0.01, "Hf": 0.04, "Ba": 0.01, "Ti": 0.0}, "lowest_empty_state_shares": {"O": 0.21, "Si": 0.03, "Hf": 0.0, "Ba": 0.01, "Ti": 0.75}, "threshold_shift_V": -1.333, "largest_force_left_eV_per_angstrom": 0.069, "dopants": {"Ba": {"effective_coordination_number": 6.15, "oxygen_bond_angstrom": 2.728, "share_of_its_oxygens_on_Si": 0.64, "share_of_its_oxygens_on_Hf": 0.48}, "Ti": {"effective_coordination_number": 4.33, "oxygen_bond_angstrom": 1.89, "share_of_its_oxygens_on_Si": 0.7, "share_of_its_oxygens_on_Hf": 0.2}}, "Si_O_Si_bridges": 40, "oxygens_on_one_Si": 16, "O_O_bonds": 0}, "structure_from_the_learned_potentials": {"cell_angstrom": [10.5, 10.5, 29.0], "elements": "O O O O O O Si O O O O O Si Si O O Si O O Si O O Si Si O O O Si O Si Si O O O O O Si O O O Si O O Si Si Si O Si Si Si Si Si O O Si Si O O O O O Si O O Si O O O O O O O Hf O Hf Hf O Hf Hf Hf O Hf O O O O O O O Hf Hf O Hf Hf O O O O Hf O O O Hf O O O O Hf O O O O O Hf O O O Hf Hf Hf O Hf O O O Hf Hf O O O O O O O O O O Hf Hf O O O Hf O Ba O Ba Ti Ba Ba Ba O O Ti O O O O Ba O O O", "tags": "110111010000111101000011111101010110011010100010111110011111100110000001211121212222122121212111212211212112111221112111122221221122122221211122111111111111111111", "positions_angstrom": [[6.359, 6.65, 13.549], [4.539, 8.376, 12.552], [5.738, 10.232, 6.154], [3.213, 5.347, 9.938], [1.152, 6.827, 11.74], [5.087, 1.908, 9.686], [6.43, 6.566, 7.383], [9.051, 0.192, 11.906], [1.25, 0.537, 7.267], [0.655, 1.933, 5.147], [3.642, 8.702, 6.592], [6.142, 5.999, 8.904], [5.168, 4.44, 11.764], [4.683, 6.174, 9.71], [10.052, 1.398, 8.986], [9.328, 2.663, 15.912], [0.728, 7.141, 7.784], [2.284, 1.586, 9.45], [9.621, 7.134, 5.237], [8.644, 1.46, 8.122], [10.139, 5.967, 7.541], [3.02, 0.403, 5.474], [4.721, 7.106, 13.55], [9.962, 4.305, 12.588], [7.046, 1.798, 11.588], [7.905, 4.755, 14.824], [5.089, 0.211, 13.386], [8.402, 9.159, 12.061], [0.461, 9.756, 5.042], [9.307, 1.173, 15.249], [0.999, 1.764, 8.304], [5.16, 6.045, 11.269], [2.16, 6.698, 7.131], [0.855, 7.549, 9.342], [7.658, 2.385, 9.04], [4.944, 6.432, 6.668], [1.363, 0.512, 5.651], [8.577, 5.213, 12.379], [9.468, 2.729, 12.384], [7.773, 0.113, 7.896], [3.86, 0.89, 9.53], [8.379, 9.39, 5.725], [6.075, 4.224, 13.1], [7.14, 9.61, 6.782], [4.124, 10.233, 6.532], [3.674, 7.267, 7.303], [6.104, 3.934, 10.55], [10.28, 2.947, 6.132], [0.485, 8.073, 10.842], [8.361, 1.529, 12.501], [5.206, 9.765, 12.064], [7.305, 5.286, 13.46], [9.324, 8.233, 11.035], [0.056, 8.493, 7.188], [9.87, 8.713, 5.735], [6.524, 2.439, 10.18], [0.091, 4.658, 14.03], [1.146, 9.377, 11.488], [4.587, 7.421, 15.162], [8.071, 1.308, 14.091], [3.678, 3.874, 12.036], [9.252, 5.818, 6.185], [8.962, 2.128, 6.67], [8.616, 8.639, 13.555], [4.287, 0.401, 14.854], [9.746, 4.379, 5.541], [3.961, 7.389, 8.898], [6.796, 8.162, 7.446], [7.65, 5.815, 6.59], [4.055, 0.388, 8.025], [0.745, 3.134, 7.447], [4.183, 10.387, 10.833], [5.13, 6.741, 22.428], [8.501, 7.037, 20.308], [5.159, 0.403, 18.454], [8.588, 5.786, 18.649], [5.129, 2.857, 23.901], [6.816, 8.354, 19.804], [3.38, 4.153, 23.531], [9.786, 4.64, 15.94], [1.63, 2.858, 23.904], [6.881, 9.404, 23.529], [10.38, 0.374, 22.143], [6.88, 2.904, 21.947], [8.846, 6.225, 16.639], [5.132, 8.11, 23.899], [5.13, 0.05, 23.953], [3.645, 1.765, 18.167], [3.378, 2.903, 21.946], [1.476, 5.841, 18.195], [3.38, 9.404, 23.529], [1.661, 9.424, 19.478], [6.878, 4.154, 23.531], [0.067, 8.376, 19.925], [5.05, 9.527, 20.01], [3.81, 9.366, 17.84], [3.38, 0.376, 22.14], [3.193, 9.68, 15.096], [8.628, 6.74, 22.429], [10.383, 8.154, 21.943], [1.611, 1.872, 20.352], [8.523, 1.727, 20.274], [10.38, 9.401, 23.53], [6.86, 9.712, 18.23], [3.381, 5.626, 22.142], [10.224, 1.629, 18.372], [6.823, 1.788, 18.266], [1.63, 6.74, 22.427], [8.822, 0.15, 16.44], [10.117, 4.431, 18.106], [6.787, 7.033, 18.256], [8.63, 8.109, 23.9], [8.63, 0.05, 23.958], [6.896, 3.143, 19.846], [1.697, 7.989, 16.425], [1.244, 5.229, 16.337], [10.381, 2.901, 21.949], [10.402, 3.048, 19.732], [8.499, 0.584, 18.475], [3.349, 2.838, 19.82], [8.665, 4.243, 20.117], [5.131, 1.49, 22.429], [3.381, 8.153, 21.944], [1.63, 5.299, 23.954], [5.13, 5.3, 23.956], [5.228, 5.615, 18.418], [1.63, 1.49, 22.431], [8.631, 2.859, 23.904], [10.386, 7.026, 18.498], [1.732, 6.958, 20.303], [8.626, 5.299, 23.957], [6.878, 5.626, 22.142], [4.97, 4.191, 19.804], [6.884, 8.154, 21.944], [1.63, 8.108, 23.898], [6.882, 0.378, 22.141], [1.631, 0.049, 23.957], [3.378, 8.293, 19.753], [10.379, 4.154, 23.533], [1.874, 4.2, 19.295], [5.134, 6.996, 20.242], [8.924, 9.504, 19.623], [8.632, 1.491, 22.432], [10.378, 5.626, 22.143], [1.635, 0.537, 17.103], [5.173, 1.676, 20.279], [1.45, 1.211, 12.311], [2.364, 5.378, 11.57], [6.346, 2.954, 15.95], [3.042, 4.223, 14.926], [7.319, 8.365, 15.847], [0.829, 4.266, 11.635], [5.336, 0.402, 16.107], [3.388, 8.263, 16.399], [3.408, 6.172, 13.197], [0.192, 0.668, 14.61], [3.397, 6.823, 18.164], [7.001, 4.481, 18.24], [0.69, 8.25, 14.049], [6.771, 9.421, 11.655], [4.624, 4.717, 16.82], [3.43, 1.752, 14.738]]}, "structure_after_r2SCAN": {"cell_angstrom": [10.5, 10.5, 29.0], "elements": "O O O O O O Si O O O O O Si Si O O Si O O Si O O Si Si O O O Si O Si Si O O O O O Si O O O Si O O Si Si Si O Si Si Si Si Si O O Si Si O O O O O Si O O Si O O O O O O O Hf O Hf Hf O Hf Hf Hf O Hf O O O O O O O Hf Hf O Hf Hf O O O O Hf O O O Hf O O O O Hf O O O O O Hf O O O Hf Hf Hf O Hf O O O Hf Hf O O O O O O O O O O Hf Hf O O O Hf O Ba O Ba Ti Ba Ba Ba O O Ti O O O O Ba O O O", "tags": "110111010000111101000011111101010110011010100010111110011111100110000001211121212222122121212111212211212112111221112111122221221122122221211122111111111111111111", "positions_angstrom": [[6.302, 6.69, 13.414], [4.497, 8.382, 12.39], [5.738, 10.232, 6.154], [3.208, 5.303, 9.82], [1.129, 6.87, 11.702], [5.045, 1.973, 9.585], [6.43, 6.566, 7.383], [8.992, 0.235, 11.732], [1.25, 0.537, 7.267], [0.655, 1.933, 5.147], [3.642, 8.702, 6.592], [6.142, 5.999, 8.904], [5.081, 4.443, 11.701], [4.661, 6.146, 9.67], [10.048, 1.392, 8.973], [9.364, 2.777, 15.674], [0.728, 7.141, 7.784], [2.273, 1.623, 9.418], [9.621, 7.134, 5.237], [8.644, 1.46, 8.122], [10.139, 5.967, 7.541], [3.02, 0.403, 5.474], [4.656, 7.136, 13.42], [9.893, 4.356, 12.373], [6.976, 1.834, 11.486], [7.894, 4.805, 14.614], [5.15, 0.177, 13.288], [8.365, 9.201, 11.899], [0.461, 9.756, 5.042], [9.27, 1.276, 15.069], [0.999, 1.764, 8.304], [5.088, 6.051, 11.231], [2.16, 6.698, 7.131], [0.896, 7.55, 9.321], [7.637, 2.423, 8.976], [4.944, 6.432, 6.668], [1.363, 0.512, 5.651], [8.498, 5.256, 12.163], [9.424, 2.778, 12.182], [7.773, 0.113, 7.896], [3.839, 0.934, 9.5], [8.379, 9.39, 5.725], [6.016, 4.252, 13.011], [7.14, 9.61, 6.782], [4.124, 10.233, 6.532], [3.674, 7.267, 7.303], [6.026, 3.974, 10.473], [10.28, 2.947, 6.132], [0.482, 8.115, 10.793], [8.33, 1.574, 12.338], [5.201, 9.763, 11.946], [7.254, 5.344, 13.277], [9.318, 8.271, 10.906], [0.056, 8.493, 7.188], [9.87, 8.713, 5.735], [6.476, 2.49, 10.092], [0.051, 4.716, 13.796], [1.13, 9.423, 11.423], [4.532, 7.523, 15.01], [8.036, 1.385, 13.924], [3.588, 3.887, 11.954], [9.252, 5.818, 6.185], [8.962, 2.128, 6.67], [8.55, 8.699, 13.398], [4.218, 0.472, 14.651], [9.746, 4.379, 5.541], [3.961, 7.389, 8.898], [6.796, 8.162, 7.446], [7.65, 5.815, 6.59], [4.055, 0.388, 8.025], [0.745, 3.134, 7.447], [4.168, 10.439, 10.776], [5.01, 6.903, 22.166], [8.376, 7.197, 20.044], [5.05, 0.579, 18.227], [8.473, 5.958, 18.381], [5.009, 3.019, 23.64], [6.692, 8.504, 19.557], [3.259, 4.315, 23.27], [9.727, 4.788, 15.717], [1.51, 3.019, 23.642], [6.761, 9.566, 23.267], [10.26, 0.536, 21.881], [6.759, 3.065, 21.685], [8.756, 6.39, 16.362], [5.012, 8.271, 23.638], [5.009, 0.211, 23.692], [3.507, 1.914, 17.91], [3.258, 3.064, 21.685], [1.359, 6.042, 17.964], [3.26, 9.565, 23.267], [1.563, 9.577, 19.257], [6.757, 4.315, 23.27], [-0.046, 8.54, 19.678], [4.929, 9.693, 19.788], [3.728, 9.504, 17.619], [3.26, 0.537, 21.878], [3.131, 9.76, 14.903], [8.508, 6.901, 22.168], [10.263, 8.315, 21.681], [1.497, 2.041, 20.088], [8.404, 1.897, 20.023], [10.26, 9.563, 23.269], [6.748, 9.881, 18.021], [3.261, 5.788, 21.88], [10.112, 1.794, 18.135], [6.715, 1.952, 18.022], [1.509, 6.901, 22.165], [8.739, 0.278, 16.252], [10.031, 4.604, 17.843], [6.674, 7.196, 17.989], [8.51, 8.27, 23.638], [8.509, 0.212, 23.697], [6.786, 3.314, 19.59], [1.578, 8.214, 16.332], [1.144, 5.503, 16.07], [10.26, 3.063, 21.688], [10.303, 3.212, 19.476], [8.387, 0.744, 18.264], [3.232, 3.005, 19.561], [8.557, 4.414, 19.843], [5.011, 1.652, 22.167], [3.261, 8.314, 21.683], [1.509, 5.461, 23.693], [5.009, 5.461, 23.694], [5.132, 5.758, 18.137], [1.51, 1.651, 22.169], [8.511, 3.02, 23.642], [10.254, 7.202, 18.249], [1.617, 7.104, 20.026], [8.506, 5.461, 23.696], [6.758, 5.787, 21.88], [4.857, 4.351, 19.525], [6.763, 8.316, 21.682], [1.509, 8.269, 23.636], [6.762, 0.539, 21.879], [1.51, 0.21, 23.695], [3.284, 8.446, 19.52], [10.259, 4.315, 23.271], [1.778, 4.36, 19.005], [5.02, 7.15, 19.976], [8.828, 9.668, 19.392], [8.512, 1.652, 22.17], [10.257, 5.787, 21.882], [1.519, 0.593, 16.944], [5.053, 1.844, 20.016], [1.483, 1.266, 12.281], [2.297, 5.4, 11.441], [6.294, 3.071, 15.711], [2.896, 4.236, 14.799], [7.183, 8.527, 15.631], [0.741, 4.341, 11.386], [5.215, 0.576, 15.932], [3.293, 8.361, 16.236], [3.351, 6.186, 13.099], [0.136, 0.7, 14.446], [3.308, 6.962, 17.906], [6.898, 4.64, 17.971], [0.566, 8.269, 13.99], [6.742, 9.421, 11.47], [4.534, 4.828, 16.558], [3.341, 1.783, 14.364]]}, "run_times": ["melt and quench of 2 cells with the learned potential PET-MAD, 64 runs (162 atoms): 2,388 to 5,431 s each on 4 vCPUs (AMD EPYC, Intel Xeon).", "r²SCAN relaxation, 127 runs (162 atoms): 102 to 823 s each on 16 vCPUs (AMD EPYC, Intel Xeon).", "HSE06 single point, 4 runs (162 atoms): 502 to 1,070 s each on 16 vCPUs (AMD EPYC, Intel Xeon)."]}